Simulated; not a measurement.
{"series": "Wet etching of Si(SiH₃)(NH₂)₂–NHSiH₃, with 3 further water molecules", "what_changes": "the etchant", "about": "These values are gathered from the members' own records, and the series may have further members that aren't given here. A pair of members is compared in the methods that have both. The methods disagree on it if two put it in opposite orders, each by more than any stated margin, and it's otherwise too close to tell if one is within that margin. Signs are counted likewise. A percentage is null where the mean size is within the margin. Agreement between methods doesn't show that they're right.", "quantities": [{"quantity": "the free-energy barrier at 25 °C, in kJ/mol, as the largest rise from the separate reactants, their complex or an intermediate", "methods_and_checks": ["Each cluster is a free molecule, whose name gives the bond that breaks after a dash, or as atoms 1 and 2 of its SMILES, and one step's rate isn't a film's etch rate. The functionals' values are def2-TZVPD single points by PySCF 2.15.1, in SMD water unless another continuum is named, on B3LYP-D4's structures, which a learned potential proposed, and with B3LYP-D4's vibrations. Any CCSD(T) is Psi4 1.11's DLPNO, with MP2's correction to the basis limit and ωB97M-V's solvation. The separate reactants are the cluster alone, and the etchant with its waters, each at 1 mol/L but for water, which is pure. Every method's barrier is along the path whose top is the lowest found by ωB97M-V, though it may start from a minimum beside that path, and every method's highest free energy is on that same path, which needn't be the lowest by the other methods. These calculations missed their check against measurements. ωB97M-V's barriers are 13 kJ/mol (17%) off on average for molecules in water, and order 49 of 53 clearly different pairs rightly, but its differences are about as far off as the measured ones are large. Against films' etch rates it's 27 kJ/mol (30%) off for Si, Ge and their compounds, and 44 (54%) too low for metals' oxides. It orders only 24 of 35 clear pairs of films rightly, and wrongly makes nitride faster than silica in dilute HF, and Ge slower than Si in H₂O₂.", {"for": ["OH⁻", "H₃O⁺ (hydrolysis)", "water, helped by H₃PO₄"], "about": "Water's own path also runs in such a bath, so a barrier above water's doesn't mean that this etchant slows the step."}, {"for": ["HF with H₃O⁺"], "about": "The etchant's parts start together, and the cost of bringing them together from a dilute bath is left out."}]}, {"quantity": "the path's highest free energy above the separate reactants at 25 °C, in kJ/mol", "methods_and_checks": ["Each cluster is a free molecule, whose name gives the bond that breaks after a dash, or as atoms 1 and 2 of its SMILES, and one step's rate isn't a film's etch rate. The functionals' values are def2-TZVPD single points by PySCF 2.15.1, in SMD water unless another continuum is named, on B3LYP-D4's structures, which a learned potential proposed, and with B3LYP-D4's vibrations. Any CCSD(T) is Psi4 1.11's DLPNO, with MP2's correction to the basis limit and ωB97M-V's solvation. The separate reactants are the cluster alone, and the etchant with its waters, each at 1 mol/L but for water, which is pure. Every method's barrier is along the path whose top is the lowest found by ωB97M-V, though it may start from a minimum beside that path, and every method's highest free energy is on that same path, which needn't be the lowest by the other methods. These calculations missed their check against measurements. ωB97M-V's barriers are 13 kJ/mol (17%) off on average for molecules in water, and order 49 of 53 clearly different pairs rightly, but its differences are about as far off as the measured ones are large. Against films' etch rates it's 27 kJ/mol (30%) off for Si, Ge and their compounds, and 44 (54%) too low for metals' oxides. It orders only 24 of 35 clear pairs of films rightly, and wrongly makes nitride faster than silica in dilute HF, and Ge slower than Si in H₂O₂.", {"for": ["OH⁻", "H₃O⁺ (hydrolysis)", "water, helped by H₃PO₄"], "about": "Water's own path also runs in such a bath, so a barrier above water's doesn't mean that this etchant slows the step."}, {"for": ["HF with H₃O⁺"], "about": "The etchant's parts start together, and the cost of bringing them together from a dilute bath is left out."}], "members": [{"member": "water", "ωB97M-V": 73.4, "PBE0-D3(BJ)": 67.4, "r²SCAN-D4": 62.1, "LC-ωPBE-D3(BJ)": 69.5, "ωB97M-V in C-PCM": 76.8}, {"member": "OH⁻", "ωB97M-V": 50.5, "PBE0-D3(BJ)": 53.2, "r²SCAN-D4": 45.8, "LC-ωPBE-D3(BJ)": 56.4, "ωB97M-V in C-PCM": 55.2}, {"member": "H₃O⁺ (hydrolysis)", "ωB97M-V": 8.4, "PBE0-D3(BJ)": 2.1, "r²SCAN-D4": 1.3, "LC-ωPBE-D3(BJ)": 3.6, "ωB97M-V in C-PCM": 9.2}, {"member": "HF", "ωB97M-V": 25.9, "PBE0-D3(BJ)": 29.3, "r²SCAN-D4": 16.1, "LC-ωPBE-D3(BJ)": 26.1, "ωB97M-V in C-PCM": 32.1}, {"member": "F⁻", "ωB97M-V": 76.7, "PBE0-D3(BJ)": 79.3, "r²SCAN-D4": 69.2, "LC-ωPBE-D3(BJ)": 85.4, "CCSD(T)": 84.4, "ωB97M-V in C-PCM": 83.8}, {"member": "HF₂⁻", "ωB97M-V": 43.6, "PBE0-D3(BJ)": 53.3, "r²SCAN-D4": 37.3, "LC-ωPBE-D3(BJ)": 58.9, "ωB97M-V in C-PCM": 57.0}, {"member": "HF with H₃O⁺", "ωB97M-V": -19.9, "PBE0-D3(BJ)": -14.4, "r²SCAN-D4": -13.0, "LC-ωPBE-D3(BJ)": -22.1, "ωB97M-V in C-PCM": -24.2}, {"member": "H₃PO₄", "ωB97M-V": 15.7, "PBE0-D3(BJ)": 11.4, "r²SCAN-D4": 14.3, "LC-ωPBE-D3(BJ)": 8.4, "ωB97M-V in C-PCM": 28.1}, {"member": "water, helped by H₃PO₄", "ωB97M-V": 24.7, "PBE0-D3(BJ)": 25.9, "r²SCAN-D4": 24.6, "LC-ωPBE-D3(BJ)": 21.9, "ωB97M-V in C-PCM": 37.6}], "agreement": {"margin": 4.0, "all methods": {"on_each_member's_sign": {"agree": 8, "disagree": 0, "too_close_to_tell": 1}, "on_each_pair's_order": {"agree": 32, "disagree": 1, "too_close_to_tell": 3}}, "PBE0-D3(BJ) against ωB97M-V": {"on_each_member's_sign": {"agree": 8, "disagree": 0, "too_close_to_tell": 1}, "on_each_pair's_order": {"agree": 33, "disagree": 0, "too_close_to_tell": 3}, "mean_difference": 0.944, "mean_absolute_difference_as_percent_of_the_mean_size": 12.3, "mean_absolute_difference_in_changes_between_members_as_percent_of_their_mean_size": 17.2}, "r²SCAN-D4 against ωB97M-V": {"on_each_member's_sign": {"agree": 8, "disagree": 0, "too_close_to_tell": 1}, "on_each_pair's_order": {"agree": 33, "disagree": 0, "too_close_to_tell": 3}, "mean_difference": -4.59, "mean_absolute_difference_as_percent_of_the_mean_size": 16.3, "mean_absolute_difference_in_changes_between_members_as_percent_of_their_mean_size": 17.4}, "LC-ωPBE-D3(BJ) against ωB97M-V": {"on_each_member's_sign": {"agree": 8, "disagree": 0, "too_close_to_tell": 1}, "on_each_pair's_order": {"agree": 33, "disagree": 0, "too_close_to_tell": 3}, "mean_difference": 1.01, "mean_absolute_difference_as_percent_of_the_mean_size": 15.1, "mean_absolute_difference_in_changes_between_members_as_percent_of_their_mean_size": 22.9}, "ωB97M-V in C-PCM against ωB97M-V": {"on_each_member's_sign": {"agree": 9, "disagree": 0}, "on_each_pair's_order": {"agree": 32, "disagree": 0, "too_close_to_tell": 4}, "mean_difference": 6.29, "mean_absolute_difference_as_percent_of_the_mean_size": 19.2, "mean_absolute_difference_in_changes_between_members_as_percent_of_their_mean_size": 19.0}}}, {"quantity": "the free energy of the whole reaction with the neutral reagent, between separate molecules with no explicit water at 25 °C, in kJ/mol", "methods_and_checks": ["Each cluster is a free molecule, whose name gives the bond that breaks after a dash, or as atoms 1 and 2 of its SMILES, and one step's rate isn't a film's etch rate. The functionals' values are def2-TZVPD single points by PySCF 2.15.1, in SMD water unless another continuum is named, on B3LYP-D4's structures, which a learned potential proposed, and with B3LYP-D4's vibrations. Any CCSD(T) is Psi4 1.11's DLPNO, with MP2's correction to the basis limit and ωB97M-V's solvation. The separate reactants are the cluster alone, and the etchant with its waters, each at 1 mol/L but for water, which is pure.", "Against eight measured equilibria, ωB97M-V's net reactions are 28 kJ/mol (109%) too favourable for the four in which HF replaces a borate's OH, and 6 (47%) off on average for the rest.", {"for": ["HF"], "about": "Against the NBS tables (Wagman et al., J. Phys. Chem. Ref. Data 11, Suppl. 2, 1982), ωB97M-V in SMD hydrates a lone HF 14 kJ/mol (43%) too weakly, and a water 4 kJ/mol (16%) too strongly, which by itself makes the side with HF too high."}], "members": [{"member": "water", "ωB97M-V": -39.8, "PBE0-D3(BJ)": -36.5, "r²SCAN-D4": -43.4, "LC-ωPBE-D3(BJ)": -34.8, "CCSD(T)": -37.1, "ωB97M-V in C-PCM": -43.3}, {"member": "HF", "ωB97M-V": -82.6, "PBE0-D3(BJ)": -77.0, "r²SCAN-D4": -87.1, "LC-ωPBE-D3(BJ)": -77.0, "CCSD(T)": -79.5, "ωB97M-V in C-PCM": -83.4}, {"member": "H₃PO₄", "note": "The form of N[Si](N)([SiH3])OP(=O)(O)O that is used has NH₃(Si) and O(P) in place of the named form's NH₂(Si) and OH(P), since none was found that is clearly lower by ωB97M-V.", "ωB97M-V": -61.3, "PBE0-D3(BJ)": -61.8, "r²SCAN-D4": -65.3, "LC-ωPBE-D3(BJ)": -65.0, "CCSD(T)": -59.8, "ωB97M-V in C-PCM": -53.1}], "agreement": {"margin": 4.0, "all methods": {"on_each_member's_sign": {"agree": 3, "disagree": 0}, "on_each_pair's_order": {"agree": 3, "disagree": 0}}, "PBE0-D3(BJ) against ωB97M-V": {"on_each_member's_sign": {"agree": 3, "disagree": 0}, "on_each_pair's_order": {"agree": 3, "disagree": 0}, "mean_difference": 2.8, "mean_absolute_difference_as_percent_of_the_mean_size": 5.1, "mean_absolute_difference_in_changes_between_members_as_percent_of_their_mean_size": 14.3}, "r²SCAN-D4 against ωB97M-V": {"on_each_member's_sign": {"agree": 3, "disagree": 0}, "on_each_pair's_order": {"agree": 3, "disagree": 0}, "mean_difference": -4.03, "mean_absolute_difference_as_percent_of_the_mean_size": 6.6, "mean_absolute_difference_in_changes_between_members_as_percent_of_their_mean_size": 2.1}, "LC-ωPBE-D3(BJ) against ωB97M-V": {"on_each_member's_sign": {"agree": 3, "disagree": 0}, "on_each_pair's_order": {"agree": 3, "disagree": 0}, "mean_difference": 2.3, "mean_absolute_difference_as_percent_of_the_mean_size": 7.8, "mean_absolute_difference_in_changes_between_members_as_percent_of_their_mean_size": 21.7}, "CCSD(T) against ωB97M-V": {"on_each_member's_sign": {"agree": 3, "disagree": 0}, "on_each_pair's_order": {"agree": 3, "disagree": 0}, "mean_difference": 2.43, "mean_absolute_difference_as_percent_of_the_mean_size": 4.0, "mean_absolute_difference_in_changes_between_members_as_percent_of_their_mean_size": 3.7}, "ωB97M-V in C-PCM against ωB97M-V": {"on_each_member's_sign": {"agree": 3, "disagree": 0}, "on_each_pair's_order": {"agree": 3, "disagree": 0}, "mean_difference": 1.3, "mean_absolute_difference_as_percent_of_the_mean_size": 6.8, "mean_absolute_difference_in_changes_between_members_as_percent_of_their_mean_size": 27.3}}}]}